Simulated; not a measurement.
{"formula": "Na6(AsF6)F6", "space_group": "P-1", "property": "electric field gradients and quadrupole couplings", "method": {"name": "r²SCAN", "program": "dft", "known_error": "In our tests on 74 crystals, none a known magnet or with a U, 83 quadrupole couplings lay typically 10% from the measured ones, but small ones can be far off, and in four salts with nearly degenerate d orbitals Fe's Mössbauer splittings were mostly 1.6 to 3 times too large."}, "notes": ["The gradients are for atoms at rest. Vzz is the tensor's principal value of largest size. A coupling is the size of eQVzz/h, for the isotope's tabulated quadrupole moment Q (Stone, IAEA, INDC(NDS)-0833, 2021). A site's number counts its element's sites in the structure's order.", "The gradients are those of the magnetic state, whose order, uneven filling of the orbitals or slight distortion can give a site a gradient or an asymmetry that the structure's symmetry forbids. Where it makes a site's atoms differ, the largest is given. An NQR line leaves out the hyperfine field of that order, which would split it.", "The remaining notes are on the crystal's structure and ground state.", "Where the moments lie on non-metals, the gap in r²SCAN can be far narrower than a hybrid functional's.", "r²SCAN can choose the wrong magnetic order, or give one to a crystal that really has none."], "caution": "Some of these results are doubtful; see the notes after them.", "values": {"sites": {"Na1": {"Vzz_1e21_V_per_m2": -1.48, "asymmetry": 0.73, "isotope": "23Na", "quadrupole_coupling_size_MHz": 3.73, "highest_NQR_line_MHz": 2.02}, "Na2": {"Vzz_1e21_V_per_m2": -1.45, "asymmetry": 0.4, "isotope": "23Na", "quadrupole_coupling_size_MHz": 3.64, "highest_NQR_line_MHz": 1.87}, "Na3": {"Vzz_1e21_V_per_m2": -1.6, "asymmetry": 0.99, "isotope": "23Na", "quadrupole_coupling_size_MHz": 4.02, "highest_NQR_line_MHz": 2.32}, "As": {"Vzz_1e21_V_per_m2": -1.24, "asymmetry": 0.58, "Vzz_axis": "at 31° to its shortest bond (to F)", "isotope": "75As", "quadrupole_coupling_size_MHz": 9.35, "highest_NQR_line_MHz": 4.93}, "F1": {"Vzz_1e21_V_per_m2": 19.2, "asymmetry": 0.04}, "F2": {"Vzz_1e21_V_per_m2": 23.3, "asymmetry": 0.05}, "F3": {"Vzz_1e21_V_per_m2": 20.2, "asymmetry": 0.03}, "F4": {"Vzz_1e21_V_per_m2": 19.4, "asymmetry": 0.06}, "F5": {"Vzz_1e21_V_per_m2": 2.55, "asymmetry": 0.37}, "F6": {"Vzz_1e21_V_per_m2": 1.42, "asymmetry": 0.76}}}, "structure": {"cell": {"a": 6.176, "b": 6.196, "c": 6.939, "alpha": 96.78, "beta": 105.62, "gamma": 90.15}, "sites": [["Na", "2i", 0.2543, 0.5304, 0.3523], ["Na", "2i", 0.349, 0.1075, 0.6128], ["Na", "2i", 0.3621, 0.6532, 0.8481], ["As", "1a", 0, 0, 0], ["F", "2i", 0.0147, 0.2776, 0.0848], ["F", "2i", 0.1069, 0.4136, 0.5974], ["F", "2i", 0.1163, 0.9464, 0.2465], ["F", "2i", 0.2649, 0.0193, 0.9586], ["F", "2i", 0.455, 0.6424, 0.1688], ["F", "2i", 0.4733, 0.7675, 0.5991]], "relaxed_in": "r²SCAN", "starting_structure": "a calculated one from the Alexandria database"}, "ground_state": {"method": "r²SCAN", "program": "dft", "energy_above_hull_meV_per_atom": 57, "magnetic_order": "ferromagnetic", "kind_of_order_is_decided_in_this_method": false}, "notes_on_the_results": {"notes": ["By Löwdin's projections, As's p orbital along the axis of Vzz holds 0.57 electrons, and the two across it 0.56 each on average. These counts move charge from anions to cations, so they compare only between sites with like neighbours, and to about 0.03 electron. In our tests an imbalance of under 0.2 electron followed the gradient poorly.", "Where the asymmetry is near 1, Vzz's sign and axis say little.", "The remaining notes are on the crystal's structure and ground state.", "The crystal's relaxation moved far from the starting structure.", "The crystal's relaxation began in space group R-3 with 19 atoms in the primitive cell, and didn't keep that symmetry."]}, "run_times": {"this_property": ["r²SCAN single point with electric field gradients (19 atoms, 325 k-points, spin-polarised): 85 s on 16 vCPUs (Intel Xeon).", "r²SCAN single point (19 atoms, 325 k-points, spin-polarised): 1.9 min on 16 vCPUs (Intel Xeon).", "Together these used 53 vCPU-minutes."]}}